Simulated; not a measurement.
{"material": "amorphous Al₇₀Hf₃₀ oxynitride with 39% N", "family": "amorphous high-κ oxides", "design": {"base": "Al", "second": "Hf", "second_percent": 30, "third": null, "third_percent": 0, "fourth": null, "fourth_percent": 0, "nitrogen": 39}, "nominal_atomic_percent": {"Al": 29.4, "Hf": 12.6, "N": 22.62, "O": 35.38}, "method": "One cell of this glass, which learned potentials quenched from the melt and DFT then relaxed. One cell's values scatter about the glass's. Springs kept the hot anions from pairing. So fast a quench leaves more disorder than a real glass has, and the composition may really crystallise or unmix. VASP then calculated the cells in r²SCAN+rVV10 at one k-point, without spin. A cell counts as relaxed if no force is over 0.15 eV/Å. A learned potential proposes how the ions follow a strain or a field, and directions in which it slides are pinned. That can leave one cell's modulus a fifth too high. The moduli are Voigt's averages, an upper bound. Neighbours are counted within 1.32 times the cation's usual distance to its three nearest anions, and their means are over the cations. The mean bond length averages each kind of bond's median. The formation energy is from the elements' crystals and molecules, whose runs had their own cutoff and k-meshes, with no correction. The electrons' responses are plain r²SCAN's. The spectrum is of independent electrons on a finer mesh, with the empty bands raised by HSE06's shift. Tauc's line is fitted where α is 30,000 to 200,000 per cm, and no gap is given where it ends well below the cells' lowest transitions. The index is at 633 nm, from ε∞ in a finite field, with that spectrum's dispersion.", "check_against_measurements": {"summary": "Against measurements on dense films and bulk glasses of oxides and oxynitrides, this method's mean error, and its root-mean-square error in a change, were: density 1% low and 5% (45 cases); Young's modulus 18% low and 21% (29 cases); index 1% high and 3% (34 cases); dielectric constant κ 3% low and 37% (76 cases); Tauc gap 13% low and 23% (31 cases, and 1 with no value). Over amorphous materials of all sorts, they were 1% high and 2% for 50 bond lengths, and 1% high and 13% for 53 coordination numbers. No formation energy or thermal conductivity was compared.", "properties": {"density": {"bar": "met", "least_change_taken_as_resolved": "12%"}, "Young's modulus": {"bar": "missed, with an error in a change of 21% (23% among films), against a bar of 11% and 64% for predicting no change", "least_change_taken_as_resolved": "26%"}, "refractive index": {"bar": "missed, with an error in a change of 4.1% among films, against a bar of 3.5% and 19% for predicting no change", "least_change_taken_as_resolved": "7%"}, "dielectric constant κ": {"bar": "missed, with an error in a change of 37% (45% among films), against a bar of 15% and 90% for predicting no change", "least_change_taken_as_resolved": "57%"}, "Tauc gap": {"bar": "missed, with an error in a change of 23%, against a bar of 9% and 39% for predicting no change", "least_change_taken_as_resolved": "26%"}, "mean bond length": {"bar": "missed, with an error in a change of 2.7% among films, against a bar of 2% and 22% for predicting no change", "least_change_taken_as_resolved": "4%"}, "mean coordination number": {"bar": "missed, with an error in a change of 13% (15% among films), against a bar of 10% and 69% for predicting no change", "least_change_taken_as_resolved": "17%"}}}, "atoms_in_the_cell": {"Al": 30, "Hf": 12, "N": 22, "O": 36}, "density_g_per_cm3": 5.351, "youngs_modulus_gpa": 181.067, "mean_coordination": 4.595, "mean_bond_length_angstrom": 1.927, "formation_energy_ev_per_atom": -2.582, "static_dielectric_constant": 10.374, "refractive_index": 1.998, "tauc_gap_ev": 4.305, "bulk_modulus_gpa": 140.649, "shear_modulus_gpa": 70.43, "electronic_dielectric_constant": 3.859, "hse06_gap_between_levels_at_gamma_ev": 4.074, "failures": [], "structure_from_the_learned_potential": {"cubic_cell_side_angstrom": 10.613, "positions_angstrom": {"Al": [[0.715, 10.601, 0.372], [3.611, 3.545, 2.454], [2.44, 10.177, 6.033], [7.247, 7.693, 8.605], [4.667, 10.412, 8.093], [2.557, 2.756, 6.985], [10.058, 2.505, 7.148], [2.368, 5.948, 3.408], [4.935, 6.185, 1.337], [7.981, 10.576, 8.234], [6.786, 1.16, 0.271], [3.499, 1.149, 4.311], [5.483, 2.31, 8.209], [7.766, 6.469, 1.044], [1.199, 0.003, 2.952], [5.005, 3.565, 5.393], [2.827, 8.361, 1.235], [8.373, 9.32, 0.351], [9.637, 7.331, 7.986], [1.065, 3.171, 0.646], [6.213, 4.272, 9.952], [8.548, 3.45, 1.417], [5.519, 8.98, 0.239], [8.665, 0.717, 2.519], [8.354, 3.115, 4.597], [9.627, 8.453, 2.574], [5.364, 6.064, 3.844], [1.821, 8.326, 4.097], [0.293, 7.328, 0.385], [0.402, 0.281, 7.89]], "Hf": [[3.542, 0.816, 0.217], [2.821, 5.519, 9.462], [2.516, 8.643, 8.833], [0.701, 3.245, 3.983], [7.004, 8.477, 3.645], [9.631, 4.758, 9.666], [7.009, 5.28, 6.76], [9.62, 8.799, 5.623], [1.478, 5.728, 6.221], [9.423, 5.728, 3.66], [4.337, 7.42, 6.29], [6.648, 0.754, 5.391]], "N": [[4.696, 5.264, 10.354], [4.229, 9.39, 9.623], [0.73, 5.386, 4.128], [7.987, 0.151, 10.011], [5.322, 5.346, 5.522], [8.088, 9.567, 2.209], [6.282, 0.632, 7.513], [1.049, 9.969, 9.247], [0.206, 9.201, 3.791], [3.67, 9.273, 6.996], [7.13, 7.935, 10.468], [9.603, 6.704, 1.672], [2.244, 10.09, 1.427], [2.664, 6.943, 5.057], [3.994, 5.349, 2.748], [2.11, 7.338, 10.467], [8.696, 7.598, 4.179], [8.544, 8.811, 7.792], [10.566, 7.112, 6.478], [7.799, 4.757, 0.226], [6.556, 6.467, 2.446], [9.253, 3.728, 3.064]], "O": [[5.51, 0.061, 0.851], [6.69, 2.878, 5.398], [2.879, 6.804, 7.793], [6.07, 2.482, 9.964], [2.264, 4.414, 7.837], [4.024, 2.367, 1.282], [1.819, 1.514, 3.635], [1.043, 1.941, 7.635], [4.553, 7.958, 1.349], [2.945, 1.208, 6.015], [9.339, 0.92, 7.537], [5.121, 0.401, 4.319], [9.5, 3.879, 7.983], [8.302, 4.895, 5.27], [1.176, 4.631, 10.272], [3.999, 1.325, 8.83], [7.695, 1.916, 1.582], [9.924, 2.74, 5.441], [8.207, 1.319, 4.12], [1.894, 3.69, 5.555], [10.306, 6.704, 9.472], [2.027, 7.466, 2.55], [1.59, 1.627, 0.077], [9.929, 3.187, 0.357], [8.228, 6.186, 8.245], [6.01, 7.118, 7.479], [2.684, 9.865, 4.293], [10.203, 8.998, 0.688], [7.612, 9.621, 5.25], [4.115, 2.855, 4.027], [6.408, 4.005, 8.146], [10.395, 0.712, 1.962], [4.384, 2.99, 6.926], [1.8, 3.711, 2.194], [0.736, 9.943, 6.423], [5.275, 7.786, 4.499]]}}, "structure_relaxed_by_dft": {"cubic_cell_side_angstrom": 10.598, "positions_angstrom": {"Al": [[0.712, 10.589, 0.375], [3.6, 3.539, 2.448], [2.452, 10.159, 6.018], [7.235, 7.681, 8.601], [4.658, 10.404, 8.082], [2.557, 2.74, 6.973], [10.05, 2.496, 7.136], [2.358, 5.938, 3.403], [4.923, 6.18, 1.337], [7.973, 10.562, 8.218], [6.77, 1.16, 0.276], [3.512, 1.145, 4.289], [5.473, 2.311, 8.197], [7.754, 6.469, 1.047], [1.213, 10.596, 2.955], [5.002, 3.566, 5.388], [2.821, 8.344, 1.234], [8.368, 9.318, 0.345], [9.621, 7.309, 7.975], [1.051, 3.174, 0.64], [6.196, 4.261, 9.943], [8.527, 3.444, 1.411], [5.51, 8.973, 0.242], [8.659, 0.721, 2.521], [8.347, 3.121, 4.595], [9.604, 8.448, 2.576], [5.355, 6.067, 3.842], [1.817, 8.308, 4.093], [0.297, 7.315, 0.396], [0.406, 0.268, 7.874]], "Hf": [[3.531, 0.813, 0.209], [2.815, 5.507, 9.449], [2.513, 8.621, 8.804], [0.696, 3.226, 3.972], [6.972, 8.493, 3.638], [9.606, 4.759, 9.646], [7.008, 5.279, 6.764], [9.597, 8.782, 5.616], [1.474, 5.697, 6.217], [9.412, 5.729, 3.662], [4.327, 7.398, 6.278], [6.65, 0.762, 5.392]], "N": [[4.683, 5.264, 10.341], [4.218, 9.394, 9.613], [0.733, 5.362, 4.118], [7.988, 0.166, 9.994], [5.316, 5.351, 5.521], [8.077, 9.56, 2.202], [6.279, 0.635, 7.507], [1.065, 9.956, 9.243], [0.205, 9.185, 3.784], [3.679, 9.254, 6.988], [7.119, 7.936, 10.461], [9.584, 6.704, 1.676], [2.244, 10.074, 1.418], [2.656, 6.929, 5.046], [3.985, 5.346, 2.745], [2.117, 7.32, 10.443], [8.669, 7.604, 4.171], [8.534, 8.79, 7.781], [10.538, 7.074, 6.458], [7.78, 4.756, 0.234], [6.545, 6.466, 2.45], [9.239, 3.726, 3.058]], "O": [[5.499, 0.062, 0.861], [6.694, 2.881, 5.408], [2.883, 6.779, 7.778], [6.053, 2.473, 9.95], [2.246, 4.39, 7.831], [4.019, 2.363, 1.276], [1.835, 1.515, 3.62], [1.046, 1.924, 7.616], [4.544, 7.948, 1.347], [2.958, 1.202, 5.994], [9.33, 0.902, 7.502], [5.135, 0.386, 4.307], [9.467, 3.863, 7.967], [8.29, 4.9, 5.266], [1.157, 4.639, 10.255], [3.979, 1.335, 8.804], [7.678, 1.913, 1.586], [9.909, 2.742, 5.435], [8.21, 1.323, 4.123], [1.894, 3.671, 5.542], [10.29, 6.704, 9.466], [2.001, 7.45, 2.536], [1.584, 1.632, 0.077], [9.905, 3.185, 0.351], [8.215, 6.166, 8.264], [6.013, 7.105, 7.46], [2.682, 9.849, 4.275], [10.191, 8.99, 0.684], [7.607, 9.614, 5.254], [4.127, 2.851, 4.018], [6.388, 4.0, 8.137], [10.388, 0.712, 1.966], [4.379, 2.989, 6.914], [1.791, 3.703, 2.183], [0.754, 9.9, 6.419], [5.258, 7.787, 4.493]]}}, "run_times": ["melt and quench on the learned potential PET-MAD-S 1.6 (with VASP's single points, to correct its pressure), 6 runs (100 atoms): 3,131 to 8,741 s each on 4 vCPUs (AMD EPYC, Intel Xeon).", "r²SCAN+rVV10 relaxation in VASP, 6 runs (100 atoms): 246 to 717 s each on 16 vCPUs (AMD EPYC, Intel Xeon).", "r²SCAN response to a field in VASP, 4 runs (100 atoms): 1,049 to 1,281 s each on 16 vCPUs (AMD EPYC, Intel Xeon).", "r²SCAN+rVV10 force constants in VASP, 4 runs (100 atoms): 392 to 657 s each on 16 vCPUs (AMD EPYC).", "r²SCAN+rVV10 elastic constants in VASP, 6 runs (100 atoms): 687 to 1,460 s each on 16 vCPUs (AMD EPYC, Intel Xeon).", "HSE06 levels in VASP, 4 runs (100 atoms): 68 to 199 s each on 16 vCPUs (AMD EPYC).", "r²SCAN optical spectrum in VASP, 4 runs (100 atoms): 458 to 608 s each on 16 vCPUs (AMD EPYC)."]}